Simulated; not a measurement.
{"formula": "Ba2Au6InGa", "space_group": "C2/m", "property": "electric field gradients and quadrupole couplings", "method": {"name": "r²SCAN", "program": "dft", "known_error": "These runs use's own PAW data, which differ from the ground state's."}, "notes": ["The gradients are for atoms at rest. Vzz is the tensor's principal value of largest size. A coupling is the size of eQVzz/h, for the isotope's tabulated quadrupole moment Q (Stone, IAEA, INDC(NDS)-0833, 2021). A site's number counts its element's sites in the structure's order.", "Spin–orbit coupling is left out, which can move the gradients at and beside Au and In. In our tests it moved some heavy elements' by next to nothing, and Bi's in Bi₂Se₃ by over half."], "caution": "Some of these results are doubtful; see the notes after them.", "structure": {"cell": {"a": 12.501, "b": 6.362, "c": 8.383, "beta": 128.75}, "sites": [["Ba", "4i", 0.2515, 0, 0.8068], ["Au", "4i", 0.2526, 0, 0.3742], ["Au", "8j", 0.0311, 0.254, 0.29], ["In", "2a", 0, 0, 0], ["Ga", "2d", 0, 0.5, 0.5]], "relaxed_in": "r²SCAN", "starting_structure": "a calculated one from the Alexandria database"}, "values": {"sites": {"Ba": {"Vzz_1e21_V_per_m2": 2.65, "asymmetry": 0.38, "isotope": "137Ba", "quadrupole_coupling_size_MHz": 15.1, "highest_NQR_line_MHz": 7.73}, "Au1": {"Vzz_1e21_V_per_m2": -18.7, "asymmetry": 0.33, "Vzz_axis": "at 23° to its shortest bond (to Ga)", "isotope": "197Au", "quadrupole_coupling_size_MHz": 248, "highest_NQR_line_MHz": 126}, "Au2": {"Vzz_1e21_V_per_m2": -18.9, "asymmetry": 0.55, "Vzz_axis": "along its bonds to Ga and In", "isotope": "197Au", "quadrupole_coupling_size_MHz": 250, "highest_NQR_line_MHz": 131}, "In": {"Vzz_1e21_V_per_m2": 10.4, "asymmetry": 0.56, "isotope": "115In", "quadrupole_coupling_size_MHz": 195, "highest_NQR_line_MHz": 31.6}, "Ga": {"Vzz_1e21_V_per_m2": 6.12, "asymmetry": 0.46, "isotope": "69Ga", "quadrupole_coupling_size_MHz": 25.3, "highest_NQR_line_MHz": 13.1}}}, "ground_state": {"method": "r²SCAN", "program": "dft", "energy_above_hull_meV_per_atom": 67, "magnetic_order": "none"}, "notes_on_the_results": {"notes": ["By Löwdin's projections in the DFT code, Au1's d orbitals hold 9.71 electrons, and dxy + dx²−y² − (dxz + dyz)/2 − dz² is +0.07, with z along the axis of Vzz; Au2's d orbitals hold 9.71 electrons, and dxy + dx²−y² − (dxz + dyz)/2 − dz² is +0.08, with z along the axis of Vzz. These counts move charge from anions to cations, so they compare only between sites with like neighbours, and to about 0.03 electron. A positive imbalance makes Vzz more positive, but uneven p orbitals, which aren't counted, often outweigh it.", "The gradient at Au1 and Au2 is less sure than the known error says. Those of linear gold(I) were 11 to 38% too small, and those of square-planar gold(III) up to 1.9 mm/s off, most of all where the measured one is near zero.", "At Ba, In and Ga, a coarser mesh of k-points may change the gradient by up to a quarter, or by 0.04 × 10²¹ V/m² where it is small."]}, "run_times": {"this_property": ["r²SCAN single point with electric field gradients (10 atoms, 1,568 k-points): 30 s on 16 vCPUs (AMD EPYC).", "r²SCAN single point with electric field gradients on a coarser k-mesh as a check (10 atoms, 768 k-points): 80 s on 4 vCPUs (Intel Xeon).", "r²SCAN single point (10 atoms, 360 k-points): 20 s on 16 vCPUs (AMD EPYC).", "Together these used 19 vCPU-minutes."]}}